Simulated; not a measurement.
{"formula": "Cu4CrS4", "space_group": "I-42m", "property": "magnetic moments under pressure", "method": {"name": "r²SCAN, from cells of slightly less and more volume with the shape and atoms relaxed, at 0 K", "program": "dft", "known_error": "In our tests of r²SCAN on three strongly magnetic metals, the net moment's fall with pressure was within 12% of the measured one in two of them, but three times too small in YFe₂, and in 29 crystals whose d ln m/d ln V was 1 or more, another meta-GGA found no magnetic order in half, and typically differed by a factor of two in the rest."}, "notes": ["The remaining notes are on the crystal's structure and ground state.", "r²SCAN can give a metal moments that are too large, or that the real one lacks, and can choose the wrong order."], "structure": {"cell": {"a": 5.398, "c": 10.4}, "sites": [["Cu", "4c", 0, 0.5, 0], ["Cu", "4e", 0, 0, 0.2633], ["Cr", "2a", 0, 0, 0], ["S", "8i", 0.2391, 0.2391, 0.1254]], "relaxed_in": "r²SCAN", "starting_structure": "a calculated one from the Alexandria database"}, "values": {"log_moment_slope_with_log_volume": 0.78, "hydrostatic_bulk_modulus_GPa": 81.6}, "ground_state": {"method": "r²SCAN", "program": "dft", "energy_above_hull_meV_per_atom": 73, "magnetic_order": "ferromagnetic"}, "notes_on_the_results": {"notes": ["With 2% less and more volume (steps of 0.02 in ln V), and the shape and atoms relaxed, in the same magnetic order, the pressure changes by +1.72 and −1.54 GPa, which is a bulk modulus of 81.6 GPa. Each 1% of volume changes a by 0.30% and c by 0.40%.", "The integral of the spin density's size, which is 0.35 μB per atom, changes by −1.55% when squeezed and by +1.56% when stretched, so d ln m/d ln V is 0.78. The net moment doesn't change."]}, "run_times": {"this_property": ["r²SCAN relaxation in a fixed cell, 7 runs (9 atoms, 600 k-points, spin-polarised): from 18 s (2 steps) to 37 s (4 steps) on 16 vCPUs, summing to 3.1 min."]}}